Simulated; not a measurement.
{"property": "capture of carriers at a defect's level", "host": "β-Ga₂O₃", "formula": "Ga2O3", "space_group": "C2/m", "defect": "Be on a site of Ga next to Ge on a site of Ga", "symbol": "Be_Ga–Ge_Ga", "level": "(+1/0)", "lies_on": "site 1 of Ga's 2 kinds (4 O at a mean 1.84 Å in the crystal) and site 1 of Ga's 2 kinds (4 O at a mean 1.84 Å in the crystal)", "series": ["Capture at the levels of Be_Ga–Ge_Ga in β-Ga₂O₃", "Capture at the (+1/0) level of Be_Ga in β-Ga₂O₃, alone and with a neighbouring defect", "Capture at the (+1/0) level of Ge_Ga in β-Ga₂O₃, alone and with a neighbouring defect"], "method": "Every value is calculated by DFT, and not measured, in our plane-wave PAW DFT code. Each is under its method's name: the screened hybrid HSE06; DD-r²SCAN, which is r²SCAN with a share of 1/ε∞ = 0.265 of unscreened exact exchange; the middle-range hybrid HISS; or plain r²SCAN, whose gap is too narrow. The cell has 170 sites, on r²SCAN's lattice, with one mean-value k-point and smooth cutoffs centred on 510 eV (HSE06 and HISS) and 540 eV (DD-r²SCAN and r²SCAN). Each charge's start came from a search of many sites, shapes and spins in r²SCAN and HSE06, on an earlier build. HSE06 relaxed those starts. To find two states that a downhill path joins, one charge's structure is then given the other charge and relaxed. Each method relaxed both states at those spins, and followed each along the line through the minima, with closed shells kept unpolarised. Lower electronic states were searched for at both minima's structures, and not at the other points. The points take a looser SCF tolerance than the default, which moved a test's energy by under 0.2 meV. Where the carrier leaves its orbital on the defect, the difference of the two curves is extended as a straight line. Levels have Kumagai and Oba's correction (Phys. Rev. B 89, 195205), and count from that method's own band edges. The ions beyond the cell are added, as a second vibration that a point charge displaces, to the relaxation energies, Huang–Rhys factors, light, barriers and cross-sections. Cross-sections follow Alkauskas, Yan and Van de Walle (Phys. Rev. B 90, 075202), on each method's anharmonic curves. All take HSE06's electron–phonon coupling with the bands within 26 meV of the edge, uncorrected for the cell's charge, and a point charge's Sommerfeld factor at HSE06's harmonic mean mass. That analysis is by our own code. There is no spin–orbit coupling, dispersion term, vibrational entropy or narrowing of the gap by vibrations.", "lab_check": {"result": "This kind missed most of the marks that were set before it was compared with measurements. Only its levels passed. The figures are HSE06's, mostly for Si, Ge and GaN, and no gate oxide or silicon nitride was checked.", "levels": "Passed in HSE06 and DD-r²SCAN, and missed in the other two. 55 of 57 were found, and missed by 0.13 eV on average (10% of the gap), and by up to 0.67. DD-r²SCAN's missed by 0.13, HISS's by 0.18 and r²SCAN's by 0.28. Differences within a host missed by 0.14 eV, which is 90% of their mean size, though those over 0.2 eV had the right sign in 93% of pairs. The only three in oxides (Ga₂O₃ and ZnO) were all about 0.4 eV too shallow (34 to 71% of their depth). HSE06's gaps of GaN and AlN are 8% too narrow, and the other hybrids' 5 to 16% too wide. Oxides' gaps may be further off.", "relaxation_energies": "Missed. 20 were too large by 0.17 eV on average (53% of the measured mean), as an offset and not a factor, and the other hybrids' were larger still. In GaN about 0.07 eV of that comes from how the measured ones are defined. Changes within a host were good to 28%, and those over 0.1 eV had the right sign in 96% of pairs. Ten phonon energies were 37% too low, largely as they leave out the ions beyond the cell.", "light": "Missed. All 16 energies were too low, by 0.45 eV on average (17%; DD-r²SCAN's missed by 12% and HISS's by 11%) and by up to 1.3 in ZnO, though changes over 0.2 eV within a host all had the right sign. Ten widths in GaN were within 11% on average, but their order was unreliable.", "cross_sections": "Missed badly. 30 of 44 got a value. The 16 that release under three times their relaxation energy were off by a median factor of 10, and by up to 10⁵. The other 14 were off by a median factor of about 6,000, and by up to 10¹⁰ or more, nearly all too low, as were all 7 at attractive centres.", "barriers": "Missed. The cross-sections' own had a value for only 11, which missed by 0.02 eV on average, or as much as their size. Of the 16 classical barriers on the curves, 8 were under 0.1 eV, and the rest were 0.12 to 2.3 eV. So a high barrier or a small cross-section here doesn't show that the real capture is slow."}, "known_error": "A random sample, of 69 levels of 25 defects, was repeated in HSE06 in a cell about twice as large, at one k-point. In gaps over 2 eV the levels moved by 0.3% of the gap on average, the relaxation energies by 1.5% of their mean and the barriers by 5% of theirs. In narrower gaps those were 1.3%, 7% and 27%, the last mostly in a few cases. Cross-sections typically moved under twofold, but at worst by over 10⁵ (in Ge). By the later, fuller set of those repeats, about one in nine distances between the minima, and one in seven Huang–Rhys factors, moved by 10% or more. Searching 26 crossings in all coordinates changed their barriers by about 20% of their mean, and lowered 5 by over 0.1 eV. In a small cell, VASP's HSE06 repeated 172 sums of the two relaxation energies to 0.3% of their mean in the wider gaps, and to 0.5% in the narrower. In one more it ended in another electronic state, and was 55% higher. A barrier that rests on an extended curve is rough. Searching 61 defects again, with three times the random moves, found a lower state at 7 of their 183 stable charges (4%).", "definitions": "Q is the mass-weighted distance along the straight line from the higher charge's minimum (x = 0) to the lower's (x = 1). A charge's relaxation energy is its energy at the other's structure above its own minimum. Its phonon energy is from the cell's curvature along Q about that minimum, and its Huang–Rhys factor counts the phonons in its relaxation. A barrier on the curves is the least classical energy at which the two states meet, with the carrier at its band's edge. Tunnelling or a crossing off the line can make a real activation energy far lower, and a repulsive centre's field adds to it. Marcus's is (released − λ)²/4λ, for the mean relaxation energy λ, where the two are within twofold. A capture is inverted if it releases more than the final charge's relaxation energy. Light's energies are vertical ones, between the level and that band's edge. They're given where they lie in the gap and both charges keep the carrier on the defect, and don't show that it glows. A width is at half height, for a Gaussian. It takes one vibration along the line for all those in the cell, and so is narrower than they would give wherever soft and stiff ones both take part. A cross-section is for direct capture by many phonons alone, into one final structure, and is the coefficient over √(3kT/m), with the density-of-states mass. It leaves out capture through excited or hydrogen-like states, other vibrations, Auger capture and light, so a real one can be far larger. The carrier is taken to be in its band, though many oxides trap holes by themselves. A host's atom between the sites, with an empty site beside it, has sometimes just swung aside by about 1 Å, with its bonds whole. A small v is a vacancy.", "notes_with_values_in_HSE06_unless_they_name_another_method": ["In this host HSE06 traps a hole with no defect, about 0.24 eV from its band's edge. So a defect binds one only by as much as its level is deeper than that.", "Some of these results are doubtful; see the notes after them."], "band_gap_eV": {"HSE06": 4.21, "DD-r²SCAN": 5.54, "HISS": 5.39, "r²SCAN": 3.02}, "level_above_valence_band_eV": {"HSE06": 0.86, "DD-r²SCAN": 1.69, "HISS": 1.53, "r²SCAN": 0.06}, "distance_between_the_minima_u½Å": {"HSE06": 2.67, "DD-r²SCAN": 2.82, "HISS": 2.92, "r²SCAN": 2.09}, "longest_move_of_an_atom_Å": {"HSE06": 0.28, "DD-r²SCAN": 0.32, "HISS": 0.32, "r²SCAN": 0.21}, "part_of_each_relaxation_energy_from_ions_beyond_the_cell_eV": 0.3, "states": [{"charge": 1, "net_spin_μB": 1, "structure_in_HSE06": "One Be lies on a 4-fold site of Ga, with 4 O at 1.60 to 1.91 Å. One Ge lies on a 4-fold site of Ga, with 4 O at 1.76 to 1.78 Å. Those two atoms are 2.94 Å apart.", "relaxation_is_a_rough_one_from_an_extended_curve_in": "HSE06 and r²SCAN", "relaxation_energy_eV": {"HSE06": 1.26, "DD-r²SCAN": 1.51, "HISS": 1.68, "r²SCAN": 0.88}, "phonon_energy_meV": {"HSE06": 36, "DD-r²SCAN": 37, "HISS": 36, "r²SCAN": 29}, "Huang_Rhys_factor": {"HSE06": 30.0, "DD-r²SCAN": 37.0, "HISS": 42.0, "r²SCAN": 24.0}}, {"charge": 0, "net_spin_μB": 0, "structure_in_HSE06": "One Be lies on a 4-fold site of Ga, with 4 O at 1.64 to 1.79 Å. One Ge lies on a 4-fold site of Ga, with 4 O at 1.75 to 1.78 Å. Those two atoms are 2.95 Å apart.", "relaxation_energy_eV": {"HSE06": 1.57, "DD-r²SCAN": 1.71, "HISS": 1.77, "r²SCAN": 1.16}, "phonon_energy_meV": {"HSE06": 42, "DD-r²SCAN": 43, "HISS": 42, "r²SCAN": 43}, "Huang_Rhys_factor": {"HSE06": 34.0, "DD-r²SCAN": 37.0, "HISS": 39.0, "r²SCAN": 24.0}}], "electron_capture": {"reaction": "Be_Ga–Ge_Ga(+1) + e⁻ → Be_Ga–Ge_Ga(0)", "centre": "attractive", "energy_released_eV": {"HSE06": 3.35, "DD-r²SCAN": 3.85, "HISS": 3.86, "r²SCAN": 2.96}, "Marcus's_barrier_eV": {"HSE06": 0.66, "DD-r²SCAN": 0.78, "HISS": 0.66, "r²SCAN": 0.92}, "emitted_light_eV": {"HSE06": 1.78, "DD-r²SCAN": 2.15, "HISS": 2.09, "r²SCAN": 1.81}, "its_width_at_0_K_eV": {"HSE06": 0.62, "DD-r²SCAN": 0.63, "HISS": 0.64, "r²SCAN": 0.61}, "absorbed_light_that_frees_the_carrier_eV": {"DD-r²SCAN": 5.37}, "doubts_on_the_cross_section": "An attractive centre often captures much faster through its hydrogen-like states.", "direct_multiphonon_cross_section_at_300_K_cm²": {"HSE06": 9.6e-22, "DD-r²SCAN": 6.4e-24, "HISS": 2e-23, "r²SCAN": 7e-22}, "its_range_among_the_hybrids_in_decades": 2.2, "in_HSE06": {"coupling_eV_per_u½Å": 0.0076, "coupling_taken_at": "Be_Ga–Ge_Ga(+1)", "Sommerfeld_factor_at_300_K": 7.7, "coefficient_at_300_K_cm³_per_s": 2.2e-14, "cross_section_cm²": {"150 K": 1e-22, "450 K": 8.7e-21}, "its_activation_energy_near_300_K_eV": 0.13}}, "hole_capture": {"reaction": "Be_Ga–Ge_Ga(0) + h⁺ → Be_Ga–Ge_Ga(+1)", "centre": "neutral", "energy_released_eV": {"HSE06": 0.86, "DD-r²SCAN": 1.69, "HISS": 1.53, "r²SCAN": 0.06}, "barrier_rests_on_an_extended_curve_in": "HSE06, DD-r²SCAN and r²SCAN", "barrier_on_the_curves_eV": {"HSE06": 0.04, "DD-r²SCAN": 0.0, "HISS": 0.0}, "Marcus's_barrier_eV": {"HSE06": 0.05, "DD-r²SCAN": 0.0, "HISS": 0.01, "r²SCAN": 0.23}, "emitted_light_eV": {"DD-r²SCAN": 0.18}, "absorbed_light_that_frees_the_carrier_eV": {"HSE06": 2.43, "DD-r²SCAN": 3.4, "HISS": 3.3, "r²SCAN": 1.22}, "doubts_on_the_cross_section": "A value over 1.1e-14 cm² passes what s-wave scattering allows at 300 K, so it only shows that the capture is very fast.", "direct_multiphonon_cross_section_at_300_K_cm²": {"HSE06": 1.9e-14, "DD-r²SCAN": 7.6e-14, "HISS": 7.1e-14, "r²SCAN": 2.2e-17}, "its_range_among_the_hybrids_in_decades": 0.6, "in_HSE06": {"coupling_eV_per_u½Å": 0.051, "coupling_taken_at": "Be_Ga–Ge_Ga(+1)", "Sommerfeld_factor_at_300_K": 1.0, "coefficient_at_300_K_cm³_per_s": 1.2e-07, "cross_section_cm²": {"150 K": 2.2e-14, "450 K": 1.8e-14}, "its_activation_energy_near_300_K_eV": 0.0}}, "agreement_between_methods": {"the_level_lies": {"in the gap's lower half": "HSE06, DD-r²SCAN, HISS and r²SCAN"}, "the_lower_barrier_on_the_curves_is": {"the hole's": "HSE06, DD-r²SCAN, HISS and r²SCAN"}, "the_electron's_capture_is": {"inverted": "HSE06, DD-r²SCAN, HISS and r²SCAN"}, "the_hole's_capture_is": {"not inverted": "HSE06, HISS and r²SCAN", "inverted": "DD-r²SCAN"}, "range_of_λ_among_the_hybrids_as_percent_of_its_mean": 20}, "atoms_in_HSE06": {"orbital_that_takes_the_carrier": "By Löwdin's projections at x = 0.5 and one k-point, which can make like atoms differ, it has 76% on O7 (mostly p) and 6% on O1 (mostly p), and 2% on the half of the atoms that is furthest from the defect.", "bonds_and_near_distances_that_change_most_Å_from_+1_to_0": ["O7–Be1 1.906 → 1.662", "O7–Ga2 2.116 → 1.919", "Ga2–O10 2.020 → 2.211", "Ga1–O7 2.092 → 1.912", "Ga1–O9 2.009 → 2.164", "O2–Be1 1.636 → 1.789"], "columns": "atom | place at x = 0, in Å from the defect's middle | move to x = 1, in Å | moments at x = 0 and 1, in μB | Bader charges likewise", "nearest_atoms": ["Be1 | 0.01 1.46 0.14 | -0.01 0.01 -0.28 | 0.01 0.00 | 1.76 1.76", "Ge1 | -0.01 -1.46 -0.14 | 0.01 -0.01 0.01 | 0.00 0.00 | 2.52 2.51", "O1 | 0.90 2.79 0.17 | 0.01 0.02 -0.02 | 0.03 0.00 | -1.44 -1.44", "O2 | -1.28 1.45 1.14 | -0.01 0.00 -0.04 | 0.00 0.00 | -1.47 -1.43", "O3 | 0.86 0.03 0.15 | 0.02 -0.02 -0.02 | 0.01 0.00 | -1.41 -1.40", "O4 | -0.46 -1.55 -1.84 | -0.01 -0.01 0.01 | 0.00 0.00 | -1.33 -1.33", "O5 | -1.31 -1.55 1.08 | 0.00 -0.01 0.00 | 0.00 0.00 | -1.33 -1.34", "O6 | 0.90 -2.96 0.14 | 0.01 -0.01 0.00 | 0.00 0.00 | -1.33 -1.33", "O7 | -0.39 1.46 -1.73 | -0.03 -0.01 -0.02 | 0.86 0.00 | -0.81 -1.45", "O8 | 0.40 2.99 2.94 | 0.00 0.00 -0.01 | 0.00 0.00 | -1.34 -1.34", "Ga1 | -0.11 -0.08 -3.12 | -0.03 0.09 0.14 | 0.01 0.00 | 2.05 2.04", "Ga2 | -0.12 3.04 -3.11 | -0.03 -0.11 0.16 | 0.01 0.00 | 2.04 2.04", "O9 | 0.03 -1.58 -4.44 | -0.01 0.00 0.02 | 0.00 0.00 | -1.34 -1.34", "O10 | 0.03 4.51 -4.48 | 0.00 0.01 0.02 | 0.00 0.00 | -1.35 -1.34"]}, "curves_in_HSE06": {"columns": "x | Q in u½Å | the cell's energy in eV above its own minimum, of Be_Ga–Ge_Ga(+1) | of Be_Ga–Ge_Ga(0). Brackets mark a point that the curve leaves out, as one charge's electrons are changing their state there or before it, and a dash one that wasn't obtained.", "points": ["-1.50 | -4.01 | 2.618 | 6.871", "-1.12 | -2.98 | 1.409 | 5.058", "-0.74 | -1.96 | 0.604 | 3.523", "-0.36 | -0.96 | 0.143 | 2.253", "0.00 | 0.00 | 0.000 | 1.277", "0.25 | 0.67 | 0.068 | 0.745", "0.50 | 1.33 | 0.266 | 0.345", "0.75 | 2.00 | 0.561 | 0.090", "1.00 | 2.67 | (0.825) | 0.000", "1.32 | 3.51 | (1.082) | 0.160", "1.60 | 4.28 | – | 0.624", "1.88 | 5.02 | – | 1.428", "2.16 | 5.75 | – | 2.633"]}, "host_crystal": {"primitive_cell_Å": ["0.0000 3.0398 0.0000", "-1.3888 0.0000 5.6410", "6.1283 -1.5199 0.0022"], "supercell_matrix": [[-2, -2, -1], [-4, 1, 0], [1, -1, -2]], "nearest_image_Å": 12.6, "means_over_directions_in_r²SCAN": {"optical_permittivity": 3.78, "static_permittivity": 11.0, "mean_longitudinal_optical_phonon_meV": 80}, "masses_of_one_band_and_valley_in_HSE06": {"electron": {"density_of_states": 0.27, "harmonic_mean": 0.27}, "hole": {"density_of_states": 3.7, "harmonic_mean": 3.6}}}, "notes_on_the_results": {"notes_with_values_in_HSE06_unless_they_name_another_method": ["In DD-r²SCAN the carrier changes its orbital on the defect between the minima. The curves keep to one orbital, so barriers beyond that change are less sure."]}, "run_times": ["HSE06 relaxation and search for lower electronic states in our DFT code, 3 runs (170 atoms): 21 to 32 s each on one H100.", "HSE06 in our DFT code: both charges' relaxations, the points of both curves, and the searches for lower electronic states (170 atoms): 200 s on one H100.", "HSE06 relaxation of the perfect supercell, and band edges in the primitive cell, in our DFT code (170 atoms): 19 s on one H200.", "HSE06 electron–phonon couplings with the band edges in our DFT code (170 atoms): 160 s on one H100.", "DD-r²SCAN in our DFT code: both charges' relaxations, the points of both curves, and the searches for lower electronic states (170 atoms): 338 s on one H100.", "DD-r²SCAN relaxation of the perfect supercell, and band edges in the primitive cell, in our DFT code (170 atoms): 17 s on one H200.", "HISS in our DFT code: both charges' relaxations, the points of both curves, and the searches for lower electronic states (170 atoms): 277 s on one H100.", "HISS relaxation of the perfect supercell, and band edges in the primitive cell, in our DFT code (170 atoms): 51 s on one H200.", "r²SCAN in our DFT code: both charges' relaxations, the points of both curves, and the searches for lower electronic states (170 atoms): 1,236 s on 32 vCPUs (Intel Xeon 6975P-C).", "r²SCAN relaxation of the perfect supercell, and band edges in the primitive cell, in our DFT code (170 atoms): 20 s on 32 vCPUs (AMD EPYC)."]}